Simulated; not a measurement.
{"formula": "CeHBrCl", "space_group": "P6_3mc", "property": "effective masses", "method": {"name": "r²SCAN+rVV10 without spin–orbit coupling or phonons, as the bare bands' conductivity masses, averaged over each edge's carriers at 300 K", "program": "The DFT code and BoltzTraP2 26.3.1"}, "notes": ["A carrier's mass is the harmonic mean over directions.", "The distance to the next band is the least at one k-point, among the states within 0.1 eV of the edge.", "The masses are averaged over magnetic domains.", "The moments are held in their order, which a real crystal may have lost at 300 K. Another order, even of nearly the same energy, can halve or double a heavy mass.", "Values are capped at 50 mₑ. A heavier mass is only rough, and the interpolation's noise can make it far too light.", "The calculated cell is nearly 2 copies of a smaller one. That folds the bands, so the next band can be the same one, brought from another wavevector.", "The remaining notes are on the crystal's structure and ground state.", "r²SCAN leaves the 4f electron of trivalent Ce at the Fermi level, which can make an insulator a metal. A partly filled 4f shell has several states in r²SCAN, and a calculation can end in one that is up to 0.1 eV per atom above the lowest.", "r²SCAN+rVV10 can choose the wrong magnetic order, or give one to a crystal that really has none."], "caution": "Some of these results are doubtful; see the notes after them.", "structure": {"cell": {"a": 4.002, "c": 13.402}, "sites": [["Ce", "2a", 0, 0, 0], ["H", "2b", "1/3", "2/3", 0.0015], ["Br", "2b", "1/3", "2/3", 0.6465], ["Cl", "2b", "1/3", "2/3", 0.3697]], "relaxed_in": "r²SCAN+rVV10", "starting_structure": "a calculated one from the Open Quantum Materials Database"}, "values": {"electron_mass_mₑ": 35, "electron_masses_by_direction_mₑ": {"in the ab plane": 23, "along c": "over 50"}, "electron_density_of_states_mass_mₑ": 20, "effective_density_of_conduction_states_at_300_K_per_cm3": 2.3e+21, "distance_to_the_next_conduction_band_of_its_spin_eV": 0.0, "hole_mass_mₑ": 29, "hole_masses_by_direction_mₑ": {"in the ab plane": 20, "along c": "over 50"}, "hole_density_of_states_mass_mₑ": 23, "effective_density_of_valence_states_at_300_K_per_cm3": 2.7e+21, "distance_to_the_next_valence_band_of_its_spin_eV": 0.0}, "ground_state": {"method": "r²SCAN+rVV10", "program": "dft", "energy_above_hull_meV_per_atom": 0, "magnetic_order": "antiferromagnetic", "kind_of_order_is_decided_in_this_method": false}, "notes_on_the_results": {"notes": ["Electrons: 23.1 mₑ in the ab plane and over 100000 along c, with a harmonic mean of 34.7. Their density-of-states mass, with all bands and valleys, is 20.3 mₑ. Two bands of one spin meet at the edge, to within 5 meV.", "Holes: 19.5 mₑ in the ab plane and over 50000 along c, with a harmonic mean of 29.2. Their density-of-states mass, with all bands and valleys, is 22.7 mₑ. At the edge's own wavevector, the next band of its spin lies 0.07 eV lower. Among the states within 0.1 eV of the edge, that vertical distance falls to zero.", "The gap of these bands, 0.83 eV, is well under HSE06's, 4.17, so their edges may be other states than the real ones, or have other shapes.", "The conduction band may be cerium's 4f, which r²SCAN misplaces.", "The remaining notes are on the crystal's structure and ground state.", "The magnetic order is undecided, since the states that were compared may fill their orbitals differently.", "Relaxing the crystal in its magnetic order failed or led to another order, so its structure is not its own minimum.", "A distortion to a lower symmetry strains the crystal by up to 0.4% and shifts atoms by up to 0.02 Å, which is averaged out in the structure that is given.", "Beside the open 4f shell of trivalent Ce, the gap in r²SCAN+rVV10 usually opens at the 4f levels, and one of this size was typically a third of HSE06's in our tests."], "on_the_method": {"known_error": "We have no test on magnets or on bands as narrow as its electrons' and holes', whose masses depend strongly on the functional, and whose real carriers often hop as small polarons."}}, "run_times": {"this_property": ["r²SCAN+rVV10 single point with band energies, 7 runs (16 atoms, 112 k-points, spin-polarised): from 4.2 min (bands at 50 k-points) to 13 min (bands at 320 k-points) on 16 vCPUs, summing to 53 min.", "r²SCAN+rVV10 single point with band energies (16 atoms, 112 k-points, bands at 320 k-points, spin-polarised): 5.0 min on 32 vCPUs (Intel Xeon).", "BoltzTraP2, band interpolation and Boltzmann transport (16 atoms, 16 bands, 127 irreducible k-points): 6 s on 4 vCPUs (AMD EPYC).", "Together these used 17 vCPU-hours."]}}